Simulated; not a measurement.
{"material": "NbS on β-Ga₂O₃(100)", "family": "contacts to zinc oxide and gallium oxide", "design": {"semiconductor": "beta-Ga2O3", "face": "(100)", "contact": "NbS"}, "name": "NbS on β-Ga₂O₃(100)", "semiconductor": "beta-Ga2O3", "semiconductor_face": "(100)", "contact": "NbS", "contact_structure": "relaxed from COD 1539266", "contact_space_group": "P6_3/mmc", "spin": "none, so any magnetic order is left out", "terminating_element": null, "segregated_element": null, "method": "Periodic cells of alternating semiconductor and contact, each with two interfaces and its own orientation of the contact, which takes the strain. The learned potential PET-MAD chose each cell's endings and arrangement. The DFT code then relaxed all but the semiconductor's middle in r²SCAN (PAW, 480 eV). A barrier joins r²SCAN's Fermi level to the bulk's HSE06 band edges through the electrostatic potential in that middle. It and the interface energy are means of the cell's two interfaces. The interface energy is against the bulk semiconductor and the strained contact, whose strain energy is the learned potential's, at the chemical potentials given, which are in the middle of any range that is left free, and against the pure element for any added atoms. That with no reservoir has each cell at the potentials that favour it least, of those that the two crystals allow. A relaxation has settled once its forces are under 0.12 eV/Å and the next step promises under 0.03 eV, or once they are under 0.35 eV/Å and two steps have gained under 0.03 eV.", "check_against_measurements": {"summary": "This method failed its comparison with measurements on such contacts. Against published electron barriers of 28 contacts on ZnO and β-Ga₂O₃, it was 0.57 eV off (root mean square), and 0.28 eV too low on average. The difference between two contacts was 0.75 eV off, which is worse than the 0.25 eV of predicting none, as it makes barriers vary with the metal far more than measured ones do. Compounds and interface energies are unchecked. That comparison came before the search was made to favour stoichiometric faces, and a rerun of most of its cases was still worse than predicting none. The calculated gaps of ZnO and β-Ga₂O₃ are only 2.50 and 4.19 eV, against a measured 3.35 (as quoted in Allen's thesis, University of Canterbury, 2008) and 4.88 (as quoted by Mock et al., Physical Review B 96, 245205, 2017), so hole barriers are probably too low. So these values are this method's, and aren't known to be a real contact's.", "properties": {}}, "notes": ["every interface is clean and at 0 K; the search lets the outer 3 to 4 Å of each crystal mix, which for a reactive metal can take up most or all of the contact, as that may be only 11 Å thick", "the search is short and can miss the lowest arrangement, and the barriers have no image lowering or band bending", "the k-mesh is shifted to leave out the zone's centre, so states at a band's very edge aren't sampled; a negative barrier means that the Fermi level lies in the band, and its size is rough", "in choosing the cells, any more or less O than a stoichiometric face has was priced at whichever end of the semiconductor's range of chemical potentials favours it least"], "caution": "Some of these results are doubtful; see the notes after them.", "electron_barrier_eV": 1.05, "hole_barrier_eV": 3.13, "hse06_band_gap_eV": 4.19, "interface_energy_J_per_m2": -0.5, "interface_energy_with_no_reservoir_J_per_m2": 0.52, "values_are": "means over the cells", "cells_without_a_result": 0, "barrier_standard_error_eV": 0.76, "barrier_standard_error_is": "from the difference between a cell's two interfaces", "chemical_potentials_against_the_elements_eV": {"Ga": -2.61, "O": -1.74, "Nb": -1.07, "S": -1.07}, "cells": [{"contact_face": "(0001)", "contact_strains_percent": [6.4, 0.7], "area_angstrom2": 70.6, "formula": "Ga63Nb36O96S42", "electron_barrier_eV": 1.05, "hole_barrier_eV": 3.13, "interface_energy_J_per_m2": -0.5, "rough_electron_barriers_at_the_semiconductors_upper_and_lower_faces_from_the_field_in_its_middle_eV": [1.81, 0.29], "k_mesh": [4, 2, 1], "largest_force_eV_per_angstrom": 0.06, "relaxation_settled": true, "thickest_mixed_layer_angstrom": 0.0, "contact_atoms": 78, "contact_atoms_over_3.6_angstrom_from_the_semiconductors": 63, "structure_from_the_learned_potential": {"lattice_angstrom": [[-6.077, 0.0, 0.0], [-3.038, -11.616, 0.0], [0.423, 4.907, 43.408]], "species": ["S", "S", "S", "S", "S", "S", "S", "Nb", "Nb", "Nb", "Nb", "Nb", "Nb", "Nb", "S", "S", "S", "S", "S", "S", "S", "Nb", "O", "O", "O", "O", "O", "O", "O", "O", "Ga", "Ga", "Ga", "Ga", "Ga", "Ga", "Ga", "O", "O", "O", "O", "O", "O", "O", "O", "Ga", "Ga", "Ga", "Ga", "Ga", "Ga", "Ga", "Ga", "O", "O", "O", "O", "O", "O", "O", "O", "O", "O", "O", "O", "O", "O", "O", "O", "Ga", "Ga", "Ga", "Ga", "Ga", "Ga", "Ga", "Ga", "O", "O", "O", "O", "O", "O", "O", "O", "Ga", "Ga", "Ga", "Ga", "Ga", "Ga", "Ga", "Ga", "O", "O", "O", "O", "O", "O", "O", "O", "O", "O", "O", "O", "O", "O", "O", "O", "Ga", "Ga", "Ga", "Ga", "Ga", "Ga", "Ga", "Ga", "O", "O", "O", "O", "O", "O", "O", "O", "Ga", "Ga", "Ga", "Ga", "Ga", "Ga", "Ga", "Ga", "O", "O", "O", "O", "O", "O", "O", "O", "O", "O", "O", "O", "O", "O", "O", "O", "Ga", "Ga", "Ga", "Ga", "Ga", "Ga", "Ga", "Ga", "O", "O", "O", "O", "O", "O", "O", "O", "Ga", "Ga", "Ga", "Ga", "Ga", "Ga", "Ga", "Ga", "O", "O", "O", "O", "O", "O", "O", "O", "S", "S", "S", "S", "S", "S", "S", "Nb", "Nb", "Nb", "Nb", "Nb", "Nb", "Nb", "S", "S", "S", "S", "S", "S", "S", "Nb", "Nb", "Nb", "Nb", "Nb", "Nb", "Nb", "S", "S", "S", "S", "S", "S", "S", "Nb", "Nb", "Nb", "Nb", "Nb", "Nb", "Nb", "S", "S", "S", "S", "S", "S", "S", "Nb", "Nb", "Nb", "Nb", "Nb", "Nb", "Nb"], "cartesian_positions_angstrom": [[-5.115, -6.967, -16.876], [-5.106, -0.444, -16.886], [-5.072, -3.713, -16.847], [-8.109, -8.736, -16.682], [-5.054, -10.368, -16.563], [-2.059, -2.07, -16.556], [-2.081, -5.368, -16.528], [-4.249, -8.414, -15.064], [-6.792, -6.966, -15.054], [-4.303, -1.994, -15.081], [-6.783, -3.722, -15.02], [-0.706, -0.524, -15.019], [-4.326, -5.416, -15.069], [-7.27, -10.628, -15.05], [-2.952, -6.964, -13.717], [-2.987, -3.653, -13.646], [-3.095, -10.244, -13.669], [-6.126, -8.777, -13.586], [-2.944, -0.454, -13.671], [-6.076, -5.388, -13.386], [-6.021, -2.157, -13.345], [-3.034, -2.915, -11.016], [-4.56, -4.154, -10.945], [-1.51, -4.155, -10.933], [-7.61, -9.936, -10.961], [-4.477, -1.555, -10.899], [-4.553, -9.933, -10.962], [-4.552, -7.431, -10.959], [-1.58, -1.56, -10.912], [-7.608, -7.431, -10.941], [-6.072, -2.807, -10.846], [-6.083, -8.687, -10.808], [-3.042, -8.684, -10.719], [-4.566, -5.85, -10.044], [-1.508, -5.847, -10.034], [-7.586, -11.494, -10.012], [-4.562, -11.498, -10.02], [-3.034, -2.922, -8.99], [-6.072, -5.721, -9.019], [-3.04, -5.722, -9.034], [-3.038, -11.594, -9.015], [-6.072, -11.569, -8.994], [-6.072, -2.882, -8.944], [-6.078, -8.708, -8.862], [-3.042, -8.717, -8.822], [-1.508, -2.878, -7.872], [-4.56, -2.878, -7.873], [-7.587, -8.681, -7.811], [-4.572, -8.682, -7.808], [-6.076, -5.855, -7.046], [-3.039, -5.858, -7.053], [-3.037, -0.054, -7.033], [-6.076, -0.061, -7.041], [-1.523, -1.275, -7.021], [-4.548, -1.275, -7.022], [-7.593, -7.048, -6.998], [-4.56, -7.049, -6.994], [-1.522, -4.451, -6.918], [-4.551, -4.45, -6.916], [-7.595, -10.286, -6.884], [-4.557, -10.288, -6.883], [-3.038, -11.471, -5.07], [-6.076, -11.468, -5.064], [-6.076, -5.648, -5.071], [-3.037, -5.65, -5.073], [-3.038, -8.846, -4.931], [-6.076, -8.846, -4.931], [-6.076, -3.038, -4.931], [-3.038, -3.038, -4.931], [-7.596, -10.055, -4.864], [-4.557, -10.055, -4.864], [-4.557, -4.247, -4.864], [-1.519, -4.247, -4.864], [-6.076, -1.428, -4.054], [-3.038, -1.428, -4.054], [-6.076, -7.236, -4.054], [-3.038, -7.236, -4.054], [-4.557, -1.385, -3.02], [-1.519, -1.385, -3.02], [-4.557, -7.193, -3.02], [-7.596, -7.193, -3.02], [-7.596, -10.19, -2.931], [-4.557, -10.19, -2.931], [-4.557, -4.382, -2.931], [-1.519, -4.382, -2.931], [-6.076, -10.147, -1.897], [-3.038, -10.147, -1.897], [-3.038, -4.339, -1.897], [-6.076, -4.339, -1.897], [-4.557, -1.52, -1.087], [-1.519, -1.52, -1.087], [-4.557, -7.328, -1.087], [-7.596, -7.328, -1.087], [-3.038, -2.729, -1.02], [-6.076, -2.729, -1.02], [-3.038, -8.537, -1.02], [-6.076, -8.537, -1.02], [-3.038, -0.118, -0.913], [-6.076, -0.118, -0.913], [-3.038, -5.926, -0.913], [-6.076, -5.926, -0.913], [-4.557, -1.303, 0.913], [-1.519, -1.303, 0.913], [-4.557, -7.111, 0.913], [-7.596, -7.111, 0.913], [-7.596, -10.308, 1.02], [-4.557, -10.308, 1.02], [-4.557, -4.5, 1.02], [-1.519, -4.5, 1.02], [-6.076, -11.517, 1.087], [-3.038, -11.517, 1.087], [-3.038, -5.709, 1.087], [-6.076, -5.709, 1.087], [-4.557, -2.89, 1.897], [-1.519, -2.89, 1.897], [-4.557, -8.698, 1.897], [-7.596, -8.698, 1.897], [-3.038, -2.847, 2.931], [-6.076, -2.847, 2.931], [-3.038, -8.655, 2.931], [-6.076, -8.655, 2.931], [-3.038, -0.036, 3.02], [-6.076, -0.036, 3.02], [-3.038, -5.844, 3.02], [-6.076, -5.844, 3.02], [-4.557, -11.61, 4.054], [-7.596, -11.61, 4.054], [-1.519, -5.802, 4.054], [-4.557, -5.802, 4.054], [-3.038, -2.982, 4.864], [-6.076, -2.982, 4.864], [-3.038, -8.79, 4.864], [-6.076, -8.79, 4.864], [-1.519, -4.192, 4.931], [-4.557, -4.192, 4.931], [-7.596, -10.0, 4.931], [-4.557, -10.0, 4.931], [-1.519, -1.58, 5.045], [-4.558, -1.58, 5.044], [-7.596, -7.389, 5.044], [-4.558, -7.389, 5.045], [-3.037, -2.765, 6.863], [-6.076, -2.765, 6.864], [-3.036, -8.576, 6.869], [-6.079, -8.576, 6.869], [-3.039, -5.988, 6.949], [-6.078, -5.988, 6.95], [-6.076, -0.175, 6.955], [-3.041, -0.175, 6.954], [-4.558, -1.375, 7.061], [-1.521, -1.372, 7.061], [-7.598, -7.187, 7.063], [-4.559, -7.187, 7.065], [-3.034, -4.37, 7.788], [-6.076, -4.37, 7.789], [-3.031, -10.176, 7.804], [-6.082, -10.176, 7.805], [-4.555, -4.338, 8.807], [-4.556, -10.144, 8.815], [-1.517, -4.338, 8.813], [-7.595, -10.146, 8.837], [-1.52, -1.488, 9.017], [-4.555, -1.484, 9.019], [-7.599, -7.291, 9.024], [-4.559, -7.289, 9.025], [-3.037, -1.466, 10.077], [-6.076, -1.468, 10.071], [-6.08, -7.279, 10.082], [-3.039, -7.278, 10.084], [-4.557, -4.366, 10.703], [-4.559, -10.17, 10.712], [-1.518, -4.36, 10.715], [-7.597, -10.176, 10.756], [-6.076, -5.623, 10.952], [-6.067, -11.438, 10.957], [-3.047, -11.441, 10.955], [-3.036, -5.622, 10.957], [-3.041, -3.107, 10.974], [-6.072, -3.108, 10.973], [-6.075, -8.915, 10.982], [-3.046, -8.915, 10.984], [-7.663, -10.408, 13.715], [-7.645, -7.15, 13.726], [-1.509, -3.722, 13.908], [-4.544, -2.235, 13.909], [-1.646, -0.411, 14.028], [-4.683, -5.536, 14.025], [-4.637, -8.789, 14.158], [-6.423, -1.888, 15.345], [-3.324, -7.089, 15.421], [-3.909, -0.42, 15.365], [-3.393, -4.061, 15.356], [-3.323, -10.477, 15.433], [-6.926, -8.79, 15.377], [-6.936, -5.526, 15.371], [-5.602, -7.103, 16.905], [-5.607, -10.456, 16.917], [-2.575, -2.163, 16.934], [-5.606, -3.762, 16.987], [-2.567, -8.783, 17.212], [-5.588, -0.464, 17.216], [-2.546, -5.499, 17.199], [-6.858, -2.163, 18.649], [-3.321, -0.542, 18.618], [-3.927, -10.411, 18.735], [-6.388, -5.446, 18.62], [-3.64, -3.726, 18.624], [-6.328, -8.761, 18.604], [-3.924, -7.169, 18.718], [-1.632, -0.504, 20.423], [-7.703, -10.445, 20.064], [-4.672, -8.776, 20.481], [-1.64, -3.792, 20.25], [-4.686, -2.155, 20.189], [-7.714, -7.101, 20.077], [-4.664, -5.449, 20.37], [-6.464, -2.131, 21.913], [-3.912, -0.484, 21.823], [-3.281, -10.457, 21.934], [-6.891, -5.458, 21.836], [-3.569, -3.828, 21.883], [-6.988, -8.771, 21.8], [-3.305, -7.085, 21.929], [-5.584, -0.484, 23.659], [-5.582, -10.435, 23.259], [-2.566, -8.776, 23.672], [-5.6, -3.798, 23.505], [-2.577, -2.141, 23.398], [-5.587, -7.103, 23.294], [-2.529, -5.454, 23.617], [-6.908, -2.067, 25.125], [-3.311, -0.408, 25.028], [-3.927, -10.474, 25.147], [-6.377, -5.499, 25.092], [-3.658, -3.88, 25.134], [-6.338, -8.789, 25.002], [-3.912, -7.068, 25.134]]}, "structure_relaxed_in_r2scan": {"lattice_angstrom": [[-6.077, 0.0, 0.0], [-3.038, -11.616, 0.0], [0.411, 4.917, 43.314]], "species": ["S", "S", "S", "S", "S", "S", "S", "Nb", "Nb", "Nb", "Nb", "Nb", "Nb", "Nb", "S", "S", "S", "S", "S", "S", "S", "Nb", "O", "O", "O", "O", "O", "O", "O", "O", "Ga", "Ga", "Ga", "Ga", "Ga", "Ga", "Ga", "O", "O", "O", "O", "O", "O", "O", "O", "Ga", "Ga", "Ga", "Ga", "Ga", "Ga", "Ga", "Ga", "O", "O", "O", "O", "O", "O", "O", "O", "O", "O", "O", "O", "O", "O", "O", "O", "Ga", "Ga", "Ga", "Ga", "Ga", "Ga", "Ga", "Ga", "O", "O", "O", "O", "O", "O", "O", "O", "Ga", "Ga", "Ga", "Ga", "Ga", "Ga", "Ga", "Ga", "O", "O", "O", "O", "O", "O", "O", "O", "O", "O", "O", "O", "O", "O", "O", "O", "Ga", "Ga", "Ga", "Ga", "Ga", "Ga", "Ga", "Ga", "O", "O", "O", "O", "O", "O", "O", "O", "Ga", "Ga", "Ga", "Ga", "Ga", "Ga", "Ga", "Ga", "O", "O", "O", "O", "O", "O", "O", "O", "O", "O", "O", "O", "O", "O", "O", "O", "Ga", "Ga", "Ga", "Ga", "Ga", "Ga", "Ga", "Ga", "O", "O", "O", "O", "O", "O", "O", "O", "Ga", "Ga", "Ga", "Ga", "Ga", "Ga", "Ga", "Ga", "O", "O", "O", "O", "O", "O", "O", "O", "S", "S", "S", "S", "S", "S", "S", "Nb", "Nb", "Nb", "Nb", "Nb", "Nb", "Nb", "S", "S", "S", "S", "S", "S", "S", "Nb", "Nb", "Nb", "Nb", "Nb", "Nb", "Nb", "S", "S", "S", "S", "S", "S", "S", "Nb", "Nb", "Nb", "Nb", "Nb", "Nb", "Nb", "S", "S", "S", "S", "S", "S", "S", "Nb", "Nb", "Nb", "Nb", "Nb", "Nb", "Nb"], "cartesian_positions_angstrom": [[-5.045, -6.993, -16.771], [-5.088, -0.446, -16.827], [-5.068, -3.719, -16.81], [-8.152, -8.761, -16.674], [-5.099, -10.392, -16.508], [-2.011, -2.09, -16.513], [-2.018, -5.401, -16.458], [-4.266, -8.514, -14.978], [-6.771, -7.041, -14.976], [-4.273, -1.948, -15.032], [-6.717, -3.792, -14.984], [-0.691, -0.468, -14.956], [-4.313, -5.417, -15.026], [-7.295, -10.59, -15.012], [-2.96, -7.018, -13.658], [-2.968, -3.668, -13.618], [-3.074, -10.29, -13.519], [-6.132, -8.803, -13.474], [-2.946, -0.445, -13.61], [-6.06, -5.45, -13.323], [-6.027, -2.168, -13.334], [-3.035, -2.905, -11.122], [-4.559, -4.147, -10.918], [-1.524, -4.149, -10.905], [-7.615, -9.931, -10.892], [-4.481, -1.56, -10.879], [-4.555, -9.932, -10.898], [-4.555, -7.43, -10.903], [-1.575, -1.565, -10.891], [-7.614, -7.432, -10.887], [-6.071, -2.809, -10.823], [-6.084, -8.686, -10.809], [-3.047, -8.681, -10.7], [-4.57, -5.831, -10.031], [-1.518, -5.833, -10.018], [-7.588, -11.51, -9.993], [-4.565, -11.514, -10.002], [-3.035, -2.927, -8.978], [-6.078, -5.714, -8.996], [-3.047, -5.734, -9.002], [-3.04, -11.603, -8.985], [-6.074, -11.571, -8.965], [-6.073, -2.883, -8.922], [-6.081, -8.701, -8.84], [-3.045, -8.714, -8.794], [-1.529, -2.881, -7.892], [-4.542, -2.881, -7.891], [-7.587, -8.682, -7.804], [-4.577, -8.682, -7.8], [-6.079, -5.853, -7.043], [-3.042, -5.86, -7.047], [-3.037, -0.069, -7.027], [-6.077, -0.078, -7.036], [-1.524, -1.288, -6.991], [-4.551, -1.287, -6.993], [-7.596, -7.053, -6.964], [-4.565, -7.055, -6.959], [-1.524, -4.452, -6.895], [-4.554, -4.452, -6.894], [-7.596, -10.291, -6.86], [-4.56, -10.291, -6.858], [-3.038, -11.466, -5.051], [-6.077, -11.462, -5.044], [-6.078, -5.643, -5.05], [-3.038, -5.645, -5.051], [-3.038, -8.846, -4.931], [-6.076, -8.846, -4.931], [-6.076, -3.038, -4.931], [-3.038, -3.038, -4.931], [-7.596, -10.055, -4.864], [-4.557, -10.055, -4.864], [-4.557, -4.247, -4.864], [-1.519, -4.247, -4.864], [-6.076, -1.428, -4.054], [-3.038, -1.428, -4.054], [-6.076, -7.236, -4.054], [-3.038, -7.236, -4.054], [-4.557, -1.385, -3.02], [-1.519, -1.385, -3.02], [-4.557, -7.193, -3.02], [-7.596, -7.193, -3.02], [-7.596, -10.19, -2.931], [-4.557, -10.19, -2.931], [-4.557, -4.382, -2.931], [-1.519, -4.382, -2.931], [-6.076, -10.147, -1.897], [-3.038, -10.147, -1.897], [-3.038, -4.339, -1.897], [-6.076, -4.339, -1.897], [-4.557, -1.52, -1.087], [-1.519, -1.52, -1.087], [-4.557, -7.328, -1.087], [-7.596, -7.328, -1.087], [-3.038, -2.729, -1.02], [-6.076, -2.729, -1.02], [-3.038, -8.537, -1.02], [-6.076, -8.537, -1.02], [-3.038, -0.118, -0.913], [-6.076, -0.118, -0.913], [-3.038, -5.926, -0.913], [-6.076, -5.926, -0.913], [-4.557, -1.303, 0.913], [-1.519, -1.303, 0.913], [-4.557, -7.111, 0.913], [-7.596, -7.111, 0.913], [-7.596, -10.308, 1.02], [-4.557, -10.308, 1.02], [-4.557, -4.5, 1.02], [-1.519, -4.5, 1.02], [-6.076, -11.517, 1.087], [-3.038, -11.517, 1.087], [-3.038, -5.709, 1.087], [-6.076, -5.709, 1.087], [-4.557, -2.89, 1.897], [-1.519, -2.89, 1.897], [-4.557, -8.698, 1.897], [-7.596, -8.698, 1.897], [-3.038, -2.847, 2.931], [-6.076, -2.847, 2.931], [-3.038, -8.655, 2.931], [-6.076, -8.655, 2.931], [-3.038, -0.036, 3.02], [-6.076, -0.036, 3.02], [-3.038, -5.844, 3.02], [-6.076, -5.844, 3.02], [-4.557, -11.61, 4.054], [-7.596, -11.61, 4.054], [-1.519, -5.802, 4.054], [-4.557, -5.802, 4.054], [-3.038, -2.982, 4.864], [-6.076, -2.982, 4.864], [-3.038, -8.79, 4.864], [-6.076, -8.79, 4.864], [-1.519, -4.192, 4.931], [-4.557, -4.192, 4.931], [-7.596, -10.0, 4.931], [-4.557, -10.0, 4.931], [-1.519, -1.586, 5.026], [-4.557, -1.587, 5.025], [-7.596, -7.396, 5.026], [-4.558, -7.395, 5.028], [-3.036, -2.765, 6.853], [-6.076, -2.765, 6.854], [-3.036, -8.576, 6.859], [-6.077, -8.576, 6.86], [-3.036, -5.988, 6.935], [-6.076, -5.989, 6.937], [-6.074, -0.174, 6.937], [-3.039, -0.174, 6.938], [-4.556, -1.376, 7.058], [-1.518, -1.372, 7.058], [-7.595, -7.188, 7.064], [-4.556, -7.188, 7.065], [-3.034, -4.373, 7.789], [-6.077, -4.373, 7.79], [-3.032, -10.18, 7.804], [-6.081, -10.18, 7.805], [-4.555, -4.341, 8.798], [-4.556, -10.145, 8.808], [-1.517, -4.34, 8.806], [-7.596, -10.148, 8.828], [-1.517, -1.48, 9.001], [-4.555, -1.476, 9.002], [-7.595, -7.286, 9.013], [-4.554, -7.285, 9.014], [-3.035, -1.463, 10.066], [-6.074, -1.463, 10.065], [-6.076, -7.276, 10.079], [-3.036, -7.276, 10.083], [-4.554, -4.365, 10.697], [-4.557, -10.168, 10.71], [-1.516, -4.358, 10.713], [-7.594, -10.174, 10.749], [-6.074, -5.618, 10.929], [-6.068, -11.434, 10.931], [-3.045, -11.434, 10.932], [-3.036, -5.617, 10.933], [-3.038, -3.108, 10.936], [-6.068, -3.108, 10.936], [-6.071, -8.916, 10.956], [-3.042, -8.917, 10.961], [-7.634, -10.419, 13.742], [-7.638, -7.129, 13.738], [-1.48, -3.719, 13.826], [-4.526, -2.216, 13.822], [-1.626, -0.405, 14.082], [-4.67, -5.531, 14.081], [-4.672, -8.785, 14.199], [-6.385, -1.937, 15.313], [-3.314, -7.16, 15.462], [-3.917, -0.492, 15.357], [-3.355, -3.989, 15.305], [-3.309, -10.418, 15.466], [-6.988, -8.767, 15.395], [-6.967, -5.453, 15.356], [-5.665, -7.079, 16.904], [-5.658, -10.469, 16.929], [-2.526, -2.181, 16.937], [-5.56, -3.75, 16.973], [-2.554, -8.779, 17.265], [-5.619, -0.478, 17.189], [-2.594, -5.466, 17.172], [-6.757, -2.253, 18.612], [-3.361, -0.596, 18.599], [-3.935, -10.372, 18.68], [-6.44, -5.362, 18.596], [-3.638, -3.665, 18.6], [-6.303, -8.757, 18.585], [-3.954, -7.194, 18.668], [-1.621, -0.504, 20.366], [-7.698, -10.453, 20.055], [-4.668, -8.78, 20.48], [-1.618, -3.773, 20.263], [-4.659, -2.146, 20.211], [-7.729, -7.11, 20.04], [-4.673, -5.435, 20.334], [-6.482, -2.094, 21.851], [-3.864, -0.509, 21.838], [-3.279, -10.501, 21.902], [-6.932, -5.482, 21.836], [-3.532, -3.811, 21.852], [-6.984, -8.754, 21.781], [-3.316, -7.058, 21.888], [-5.561, -0.483, 23.632], [-5.566, -10.435, 23.23], [-2.582, -8.777, 23.627], [-5.654, -3.81, 23.405], [-2.591, -2.153, 23.461], [-5.603, -7.106, 23.279], [-2.56, -5.458, 23.605], [-6.768, -2.126, 25.091], [-3.297, -0.352, 25.055], [-3.909, -10.515, 25.106], [-6.429, -5.457, 25.047], [-3.82, -3.934, 25.09], [-6.339, -8.828, 25.005], [-3.91, -7.038, 25.105]]}}], "notes_on_the_results": {"notes": ["in cell 1 one or more of the contact's atoms have at least four O neighbours, as in their oxide, which the mixed layer's thickness can miss; the barrier is that of this reacted interface", "at electron barriers under 0.31 eV the Fermi level is inside r²SCAN's own conduction band, whose electrons may hold the barrier up", "a negative interface energy may mean that the two crystals gain by reacting, or may come from where a free chemical potential was put in its range. The barrier is that of the arrangements found, and another search could give a different one", "the search could add or remove atoms at the chemical potentials given, as if from a reservoir, and the interface energy includes what that gained; had the two crystals been their only source, with pure elements left over, the same cells would give 0.52 J/m², or less if those elements reacted in turn", "the valence edge is the highest level on the k-mesh, without spin–orbit coupling, so the gap and the hole barrier may be a little over this method's converged values"]}, "run_times": ["structure search with the learned potential PET-MAD (237 atoms): 1,110 s on 16 vCPUs (AMD EPYC).", "r²SCAN relaxation (237 atoms): 807 s on 16 vCPUs (Intel Xeon).", "r²SCAN single point (237 atoms): 1,550 s on 16 vCPUs (Intel Xeon)."]}